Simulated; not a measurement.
{"title": "Selective deposition: binding and first reactions of Ru(tmm)(CO)₃ [tricarbonyl(trimethylenemethane)ruthenium] on bare WC(0001), ending in W", "notation": "A star marks what is bound to the surface. tmm is trimethylenemethane and CO is carbonyl.", "series": [{"series": "Selective deposition: Ru(tmm)(CO)₃ [tricarbonyl(trimethylenemethane)ruthenium] on each surface", "what_changes": "the surface"}, {"series": "Selective deposition: each precursor on bare WC(0001), ending in W", "what_changes": "the precursor"}], "method": {"slab": "The slab was cut from the bulk crystal, with 7 atomic layers, and W outermost on both sides. The lowest 3 are held at the bulk's places. For this record DFT relaxed all but the 36 held atoms of the slab's 84 (W₄₈C₃₆), in a periodic cell of 10.07 by 10.07 Å at 120° (0.88 nm²) that is 30 Å high.", "dft": "Plane-wave PAW DFT, with a cutoff of 540 eV (around which the plane waves fade out), a 3×3 mesh of k-points centred on Γ, Gaussian smearing of 0.2 eV and a dipole correction. Each gas is one molecule in a box, at the same cutoff. Structures were converged on r²SCAN+rVV10's own forces, to 0.03 eV/Å unless a doubt says otherwise, by our optimiser, in which a learned potential only chooses the next point. Each energy is then a single point with a search for lower electronic states, magnetic ones included. The values in optB88-vdW, rev-vdW-DF2 and RPBE are such single points on r²SCAN+rVV10's structures, and not those methods' own minima or saddles. RPBE has no dispersion term, so can put a state that dispersion binds, as it does a large adsorbed molecule, far too high.", "search_for_poses": "Poses of the whole molecule were proposed by the learned potential PET-MAD-S 1.6.0 and another learned potential, from 240 starts and by brief heating. DFT relaxed 7 of the lowest. The bound state is the lowest that stayed whole, of those and of the reactions' own starts, and a lower one may exist.", "search_for_reactions": "The sorts of reaction were chosen by rule, from the molecule's groups and the face's sites. Each was searched with the potential PET-MAD (PET-MAD-S 1.6, learned from r²SCAN without spin), with D3(BJ) added, from many docked starts at a few sites of each kind and from the lowest poses, by climbing from half-made bonds and by driving them. DFT followed the likeliest paths of the likeliest sorts, going by their tops and by how firmly their products are held. A product is its own path's, and a lower one may lie at another site. A saddle has a negative curvature in DFT, and was followed down on both sides. No barrier was searched for between the gas, the bound state and a path's own start. A lower path, or another reaction altogether, may exist.", "warnings": "The optimiser's points go through the program's interface for dynamics, which can warn of a trajectory's energy whenever the search jumps to an unrelated structure. A real change of electronic state at a given structure shows against its single point, and is then listed as a doubt.", "states": "All of these are r²SCAN+rVV10's, unless a key names another method. An atom's number is its place in the cell, and a bonded neighbour is any atom within about 1.3 times the sum of the covalent radii, which at a saddle can be a mere contact. Energies count from the surface before the step, with any arriving gas far away. An imaginary wavenumber is from DFT's curvature along a direction that the optimiser's model gave, so its size is a lower limit. Where a molecule has no bound empty level, its LUMO is a state of its box. A d band's centre is taken from 10 eV below the Fermi level to 5 eV above. The dipole is the whole cell's, and is positive where its positive end is on top. Lists of vibrations hold the other atoms still, and so can give a smaller imaginary one. Positions are those of the molecule and the atoms that hold it, with the vacuum along +z."}, "known_errors": ["This method's transition states missed our check against measurements: r²SCAN+rVV10 put 18 of 19, mostly of small molecules on silicon and metals, lower against the gas than experiments do, and was off by 0.38 eV on average (76% of their mean size, or 3.7 decades in a rate at 250 °C), and rev-vdW-DF2 by 0.30 eV (59%). A second check judged r²SCAN+rVV10's mean errors by pass marks that we fixed beforehand. Its measurements are mostly of small molecules, and its desorptions mostly of weakly bound ones, near 200 K. The 55 free-energy barriers to desorption from metals were 22% off, mostly too high, which passes, but is no better than guessing one value for all (rev-vdW-DF2 was 30% off, mostly too low, and misses). Without Au and Ag r²SCAN+rVV10's error is 32%, which would miss. The 31 on bare oxides and graphite were 18% off, which passes (rev-vdW-DF2 was 29% off, and misses). The 20 prefactors of desorption were 1.5 decades off, mostly too high, which only just passes, but is no better than guessing one value for all. The 16 free-energy barriers to a first reaction on metals were 26% off, mostly too low, which misses (rev-vdW-DF2 was 26% off, mostly too low, and misses). The 14 free-energy barriers to a layer's decomposition on metals were 51% off, mostly too high, which misses, and is no better than guessing one value for all (rev-vdW-DF2 was 50% off, and misses). The worst was four times too high, in a perfect layer that left its fragments no free site, and 3 more layers gave no value. The 10 chances that a precursor reacts at a collision were 4.2 decades off, too high in 8, which misses, and is no better than guessing one value for all (rev-vdW-DF2 was 4.0 decades off, too high in 8, and misses). About half of those references are our estimates from the dose that saturates a face, whereas the calculation is for its best site. The 12 chances that H₂ or CH₄ reacts at a collision with a metal were 1.6 decades off, too high in 12, which passes (rev-vdW-DF2 was 1.0 decades off, too high in 10, and passes). The 43 full layers' densities were 27% off, which misses. On metals the outcome was right for 42 of 43 molecules that react on heating, and 18 of 27 that leave whole, which misses. Another 5 of its slowest cases hadn't ended. No rate was checked for a precursor of Mo, Ru or Hf, on a native oxide, or for any precursor on a layer.", "In r²SCAN+rVV10, 39 bound states moved by 0.02 eV on average (1% of the binding), and by 0.2 eV at most. The tops of 34 fastest reactions moved by 0.11 eV (11% of the barrier): four were lower by 0.1 to 0.5 eV, and three were higher, the worst by 0.8 and 1.2 eV. Once a slower reaction's top fell by 0.5 eV, which made it the fastest. Both searches share their potentials and their rules for sites, so they can miss the same path.", "Outside the rates, energies are electronic ones, extrapolated to no smearing, with no zero-point, thermal or entropy terms and no spin–orbit coupling. They hold for this slab and coverage, and the slab's size wasn't varied for this case.", "The face is one ideal slab, without steps, defects or impurities other than any that its description names, and it carries one such molecule in each cell.", "These are calculated steps on ideal slabs, and no forecast of whether or where a film grows, even where the methods agree. A rule that we built on such steps called 22 of 50 published cases of selective deposition rightly (44%), where always saying “no selectivity” gets 25."], "doubts": ["Some of these results are doubtful; see the notes after them."], "binding": {"value": {"quantity": "adsorption energy, which is negative where it binds. With its sign turned it's the barrier to desorption, if none lies in the way of adsorption", "eV": {"r²SCAN+rVV10": -6.31, "optB88-vdW": -5.58, "rev-vdW-DF2": -5.86, "RPBE": -3.14}, "agreement": "The slab's 3 methods with dispersion agree on the sign, and span 0.73 eV, or 12% of r²SCAN+rVV10's value. RPBE, without dispersion, has the same sign as r²SCAN+rVV10."}, "relaxed_poses_above_the_lowest_in_r²SCAN+rVV10_eV": "0.00 (it reacted), 0.18, 0.18, 1.14, 1.14, 1.23, 1.58. These are the relaxations' own energies, before any search for a lower magnetic state.", "held_by": "13 bonds between its C and the face's W and 2 bonds between its O and the face's W", "shortest_distances_Å": {"its C to the face's W": 2.1, "its O to the face's W": 2.22}, "its_most_stretched_bond": "Ru–C, by 69%", "states": {"the surface alone": {"bonded_neighbours_Å": {"W75": "C68 2.16, C63 2.16, C72 2.16", "W76": "C72 2.16, C61 2.16, C64 2.16"}, "bader_charges_e": {"W75": 0.72, "W76": 0.72}, "work_function_eV": 5.17, "d_band_centres_from_the_fermi_level_eV": {"W75": -0.37, "W76": -0.37}, "dipole_e_Å": -0.01}, "the free molecule": {"bonded_neighbours_Å": {"Ru85": "C98 1.91, C96 1.91, C100 1.91, C87 2.08, C86 2.24, C89 2.24, C88 2.24", "C96": "O97 1.14, Ru85 1.91", "C98": "O99 1.14, Ru85 1.91"}, "bader_charges_e": {"Ru85": 0.9, "C96": 1.01, "C98": 1.01}, "homo_lumo_gap_eV": {"r²SCAN+rVV10": 5.03}}, "the bound molecule": {"bonded_neighbours_Å": {"W75": "C98 2.10, C68 2.13, C63 2.15, C72 2.21", "W76": "C96 2.10, C61 2.13, C64 2.15, C72 2.21", "Ru85": "C100 1.91, C96 2.04, C98 2.04, C89 2.21", "C96": "O97 1.26, Ru85 2.04, W76 2.10, W79 2.38, W78 2.65", "C98": "O99 1.26, Ru85 2.04, W75 2.10, W74 2.38, W78 2.65"}, "bader_charges_e": {"W75": 1.05, "W76": 1.05, "Ru85": 0.41, "C96": 0.15, "C98": 0.15, "sum over the atoms from the gas": -3.02}, "work_function_eV": 4.54, "dipole_e_Å": 0.29}}, "vibrations": {"method": "r²SCAN+rVV10, harmonic, with imaginary wavenumbers written as negative", "moving_atoms": "C7H6O3Ru", "zero_point_energy_less_the_reactants_eV": -0.2, "wavenumbers_per_cm": [3147, 3072, 2838, 2837, 2482, 2472, 2063, 1446, 1386, 1378, 1360, 1326, 1260, 1222, 1135, 1082, 1067, 1048, 963, 963, 769, 707, 699, 659, 607, 578, 563, 514, 501, 477, 465, 456, 421, 416, 402, 395, 362, 344, 332, 318, 295, 264, 240, 171, 167, 159, 140, 121, 110, 59, 57]}, "positions_Å": "C61 9.21 4.40 13.07; C63 11.76 -0.01 13.11; C64 11.76 2.92 13.11; C68 9.21 -1.50 13.07; C72 9.26 1.45 13.10; W73 7.55 4.38 14.46; W74 12.60 -1.47 14.54; W75 10.08 -0.10 14.43; W76 10.08 3.01 14.43; W78 12.58 1.45 14.47; W79 12.60 4.37 14.54; W80 7.55 -1.47 14.46; W81 5.05 0.02 14.47; W82 5.05 2.89 14.47; W84 7.63 1.45 14.54; Ru85 10.25 1.45 16.60; C86 6.69 0.19 16.20; C87 7.32 1.45 16.73; C88 6.69 2.72 16.20; C89 8.36 1.45 17.74; H90 5.59 0.16 16.49; H91 7.16 -0.70 16.68; H92 5.59 2.75 16.49; H93 7.15 3.61 16.68; H94 8.38 2.35 18.35; H95 8.38 0.55 18.35; C96 11.33 3.11 16.12; O97 12.23 3.82 16.66; C98 11.33 -0.21 16.12; O99 12.23 -0.91 16.66; C100 11.17 1.45 18.27; O101 11.76 1.46 19.25"}, "reactions": [{"sort": "scission of one of its C–H bonds", "equation": "Ru(tmm)(CO)₃ → C₇H₅O₃Ru* + H*, by C–H scission", "reacting_bonds": {"where_the_path's_search_began": "at a C bonded to one C, two H and one Ru, with the molecule's H brought to a W atom bonded to three C and seven W, and its C to a W atom bonded to three C and seven W", "bonds_to_break": ["C86–H90"], "pairs_that_the_search_drew_together": ["H90–W81", "C86–W84"]}, "outcome": "One saddle was found on the path.", "values": [{"quantity": "barrier, from the bound molecule to the highest saddle", "eV": {"r²SCAN+rVV10": 0.64, "optB88-vdW": 0.61, "rev-vdW-DF2": 0.58, "RPBE": 0.64}, "agreement": "The slab's 3 methods with dispersion span 0.06 eV, or 9% of r²SCAN+rVV10's value."}, {"quantity": "energy of the highest saddle, from the reactants apart", "eV": {"r²SCAN+rVV10": -5.68, "optB88-vdW": -4.97, "rev-vdW-DF2": -5.29, "RPBE": -2.5}, "agreement": "The slab's 3 methods with dispersion agree on the sign, and span 0.71 eV, or 12% of r²SCAN+rVV10's value. RPBE, without dispersion, has the same sign as r²SCAN+rVV10."}, {"quantity": "reaction energy with all the products on the surface, from the reactants apart", "eV": {"r²SCAN+rVV10": -6.81, "optB88-vdW": -6.01, "rev-vdW-DF2": -6.31, "RPBE": -3.51}, "agreement": "The slab's 3 methods with dispersion agree on the sign, and span 0.80 eV, or 12% of r²SCAN+rVV10's value. RPBE, without dispersion, has the same sign as r²SCAN+rVV10."}], "notes": ["In the potential, 2 of the 20 paths that were found reached the product with no saddle."], "states": [{"state": "the path's start", "is": "a minimum", "energy_eV": -6.31, "lengths_Å": {"C86–H90": 1.14, "H90–W81": 2.09, "C86–W84": 2.29}, "bonded_neighbours_Å": {"W81": "H90 2.09, C66 2.15, C69 2.15, C62 2.17, C86 2.39", "W84": "C72 2.17, C87 2.21, C69 2.22, C70 2.22, C88 2.29, C86 2.29", "C86": "H91 1.11, H90 1.14, C87 1.51, W84 2.29, W81 2.39, W80 2.55", "H90": "C86 1.14, W81 2.09"}, "bader_charges_e": {"W81": 0.94, "W84": 1.16, "C86": -0.49, "H90": -0.01, "sum over the atoms from the gas": -3.02}, "work_function_eV": 4.54, "dipole_e_Å": 0.29, "other_bonds_since_the_reactants": "W73–C88, W74–C98, W74–O99, W75–C98, W76–C96, W78–C96, W78–C98, W79–C96 and 7 more formed, and Ru85–C86, Ru85–C87 and Ru85–C88 parted"}, {"state": "the saddle", "is": "a saddle", "energy_eV": -5.68, "lengths_Å": {"C86–H90": 1.64, "H90–W81": 1.81, "C86–W84": 2.24}, "imaginary_wavenumber_per_cm": 1027, "bonded_neighbours_Å": {"W81": "H90 1.81, C69 2.16, C66 2.17, C62 2.19, C86 2.25", "W84": "C72 2.15, C69 2.22, C70 2.22, C87 2.23, C86 2.24, C88 2.29", "C86": "H91 1.12, C87 1.48, W84 2.24, W81 2.25, W80 2.46", "H90": "W81 1.81"}, "bader_charges_e": {"W81": 1.03, "W84": 1.18, "C86": -0.6, "H90": -0.17, "sum over the atoms from the gas": -3.31}, "work_function_eV": 4.68, "dipole_e_Å": 0.22, "other_bonds_since_the_reactants": "W73–C88, W74–C98, W74–O99, W75–C98, W76–C96, W78–C96, W78–C98, W79–C96 and 6 more formed, and Ru85–C86, Ru85–C87 and Ru85–C88 parted"}, {"state": "the path's end", "is": "a minimum", "energy_eV": -6.81, "lengths_Å": {"C86–H90": 2.89, "H90–W81": 2.01, "C86–W84": 2.23}, "bonded_neighbours_Å": {"W81": "H90 2.01, C69 2.17, C66 2.19, C62 2.19, C86 2.20", "W84": "C72 2.15, C70 2.21, C69 2.21, C86 2.23, C87 2.24, C88 2.29", "C86": "H91 1.14, C87 1.47, W81 2.20, W84 2.23, W80 2.35", "H90": "W78 2.01, W81 2.01, W82 2.02"}, "bader_charges_e": {"W81": 1.16, "W84": 1.2, "C86": -0.71, "H90": -0.46, "sum over the atoms from the gas": -3.74}, "work_function_eV": 4.85, "dipole_e_Å": 0.14, "other_bonds_since_the_reactants": "W73–C88, W74–C98, W74–O99, W75–C98, W76–C96, W78–H90, W78–C96, W78–C98 and 10 more formed, and Ru85–C86, Ru85–C87 and Ru85–C88 parted"}], "vibrations_at_its_top": {"method": "r²SCAN+rVV10, harmonic, with imaginary wavenumbers written as negative", "moving_atoms": "C7H6O3Ru", "zero_point_energy_less_the_reactants_eV": -0.34, "wavenumbers_per_cm": [3150, 3073, 2873, 2774, 2507, 2060, 1737, 1446, 1372, 1366, 1344, 1283, 1235, 1103, 1072, 1047, 981, 950, 807, 791, 715, 665, 622, 617, 610, 566, 544, 528, 480, 468, 452, 421, 416, 399, 391, 361, 353, 335, 308, 262, 260, 240, 171, 163, 158, 140, 119, 94, 56, 56, -1031]}, "positions_Å": {"the saddle": "C62 4.17 -1.44 13.10; C66 4.20 1.46 13.12; C69 6.73 0.01 13.12; C70 6.72 2.91 13.12; C72 9.27 1.45 13.09; W73 7.55 4.38 14.46; W74 2.52 -1.46 14.54; W75 10.07 -0.11 14.43; W76 10.07 3.02 14.43; W78 2.49 1.46 14.49; W79 12.59 4.37 14.54; W80 7.55 -1.45 14.48; W81 5.06 0.01 14.49; W82 5.06 2.89 14.47; W84 7.65 1.46 14.52; Ru85 10.28 1.45 16.59; C86 6.65 0.19 16.08; C87 7.25 1.39 16.71; C88 6.71 2.70 16.20; C89 8.31 1.34 17.69; H90 5.10 0.73 16.15; H91 6.97 -0.73 16.61; H92 5.60 2.77 16.48; H93 7.20 3.56 16.70; H94 8.32 2.19 18.37; H95 8.37 0.40 18.23; C96 11.38 3.06 16.09; O97 12.25 3.81 16.64; C98 11.36 -0.19 16.10; O99 12.23 -0.93 16.64; C100 11.12 1.45 18.31; O101 11.65 1.45 19.32", "the path's end": "C62 4.18 -1.45 13.12; C66 4.20 1.46 13.12; C69 6.72 0.00 13.12; C70 6.73 2.91 13.12; C72 9.27 1.45 13.09; W73 7.56 4.37 14.46; W74 2.52 -1.46 14.54; W75 10.08 -0.10 14.42; W76 10.07 3.01 14.43; W78 2.47 1.47 14.49; W79 12.59 4.37 14.55; W80 7.56 -1.46 14.47; W81 5.06 0.00 14.51; W82 5.06 2.91 14.48; W84 7.65 1.45 14.50; Ru85 10.33 1.45 16.62; C86 6.68 0.10 15.99; C87 7.22 1.27 16.69; C88 6.70 2.62 16.23; C89 8.29 1.21 17.66; H90 4.17 1.46 15.57; H91 7.12 -0.83 16.47; H92 5.61 2.74 16.51; H93 7.22 3.45 16.75; H94 8.30 2.02 18.38; H95 8.40 0.23 18.14; C96 11.49 3.00 16.06; O97 12.26 3.86 16.61; C98 11.36 -0.19 16.12; O99 12.23 -0.95 16.65; C100 11.10 1.53 18.35; O101 11.61 1.56 19.38"}}, {"sort": "scission of its Ru–CO bond", "equation": "Ru(tmm)(CO)₃ → Ru(tmm)(CO)₂* + CO*", "reacting_bonds": {"where_the_path's_search_began": "over one W atom", "bonds_to_break": ["Ru85–C96"], "pairs_that_the_search_drew_together": ["Ru85–W76", "C96–W76"]}, "outcome": "One saddle was found on the path.", "doubts": ["Some of these results are doubtful; see the notes after them."], "values": [{"quantity": "barrier, from the bound molecule to the highest saddle", "eV": {"r²SCAN+rVV10": 0.4, "optB88-vdW": 0.35, "rev-vdW-DF2": 0.39, "RPBE": 0.31}, "agreement": "The slab's 3 methods with dispersion span 0.05 eV, or 13% of r²SCAN+rVV10's value."}, {"quantity": "energy of the highest saddle, from the reactants apart", "eV": {"r²SCAN+rVV10": -5.92, "optB88-vdW": -5.23, "rev-vdW-DF2": -5.48, "RPBE": -2.83}, "agreement": "The slab's 3 methods with dispersion agree on the sign, and span 0.69 eV, or 12% of r²SCAN+rVV10's value. RPBE, without dispersion, has the same sign as r²SCAN+rVV10."}, {"quantity": "reaction energy with all the products on the surface, from the reactants apart", "eV": {"r²SCAN+rVV10": -6.0, "optB88-vdW": -5.32, "rev-vdW-DF2": -5.56, "RPBE": -2.88}, "agreement": "The slab's 3 methods with dispersion agree on the sign, and span 0.68 eV, or 11% of r²SCAN+rVV10's value. RPBE, without dispersion, has the same sign as r²SCAN+rVV10."}], "notes": ["In the potential, 1 of the 18 paths that were found reached the product with no saddle."], "states": [{"state": "the saddle", "is": "a saddle", "energy_eV": -5.92, "lengths_Å": {"Ru85–C96": 2.65, "Ru85–W76": 2.64, "C96–W76": 2.03}, "imaginary_wavenumber_per_cm": 53, "bonded_neighbours_Å": {"W76": "C96 2.03, C64 2.15, C61 2.17, C72 2.27, Ru85 2.64", "Ru85": "C100 1.91, C98 2.04, C89 2.13, W76 2.64, W84 3.19", "C96": "O97 1.19, W76 2.03, W79 2.54"}, "bader_charges_e": {"W76": 1.09, "Ru85": 0.32, "C96": 0.43, "sum over the atoms from the gas": -2.92}, "work_function_eV": 4.59, "dipole_e_Å": 0.26, "other_bonds_since_the_reactants": "W73–C88, W74–C98, W74–O99, W75–C98, W78–C98, W79–C96, W80–C86, W81–C86 and 7 more formed, and Ru85–C86, Ru85–C87 and Ru85–C88 parted"}, {"state": "the path's end", "is": "a minimum", "energy_eV": -6.0, "lengths_Å": {"Ru85–C96": 2.93, "Ru85–W76": 2.62, "C96–W76": 2.01}, "bonded_neighbours_Å": {"W76": "C96 2.01, C64 2.16, C61 2.19, C72 2.26, Ru85 2.62", "Ru85": "C100 1.90, C98 2.04, C89 2.13, W76 2.62, W84 3.17", "C96": "O97 1.21, W76 2.01, W77 2.28"}, "bader_charges_e": {"W76": 1.13, "Ru85": 0.32, "C96": 0.29, "sum over the atoms from the gas": -3.08}, "work_function_eV": 4.61, "dipole_e_Å": 0.26, "other_bonds_since_the_reactants": "W73–C88, W74–C98, W74–O99, W75–C98, W77–C96, W77–O97, W78–C98, W80–C86 and 8 more formed, and Ru85–C86, Ru85–C87 and Ru85–C88 parted"}], "notes_on_the_results": {"doubts": ["Another proposed path, which might be lower, came to nothing in DFT. The path has a hump, at which no saddle was found."]}}], "other_sorts_that_were_searched": [{"sort": "scission of its Ru–tmm bond", "equation": "Ru(tmm)(CO)₃ → Ru(CO)₃* + tmm*", "outcome": "The potential ranked it behind those above, so DFT didn't follow it."}], "rates": {"about": "Rates are by transition-state theory, from each named method's energies on r²SCAN+rVV10's structures, with a value for each temperature. The spread is the range of the methods' logarithms. rev-vdW-DF2 and optB88-vdW are close kin, so their agreement shows little. Gases are ideal, with their translation, rigid rotation, symmetry number and spin. Calculated vibrations are r²SCAN+rVV10's harmonic ones, of the whole molecule and of the surface's light atoms that it engages. A small imaginary one counts as real, and any under 50 cm⁻¹ is raised to that. Estimated vibrations come from a rule of ours, which turns a gas's rigid motions into soft vibrations and is fitted to calculated ones, so their prefactors are only typical ones. On 919 calculated states, most of them outside that fit, it misses the free energy's thermal part by 12% on average (about 13-fold in a rate at 280 °C), and by far more with bulky ligands, so it's shifted to match a like calculated state where there is one. Every site is taken to cover 0.2 nm², to match the calculated one, to ignore its neighbours and to trap each molecule that strikes it while it's empty. Desorption follows from that by detailed balance. “At once” marks a constant over kT/h, about 10¹³ s⁻¹, where this theory fails and no spread is given. A reaction's rate is how fast an unreacted site is converted for good, if that were its only reaction. A product can fall back until its by-product leaves, or until a further step uses it up, which is assumed to take a second. Only the time that a site spends unreacted is counted, so a rate can exceed that step's. An H atom that splits off an arriving molecule on a metal is assumed not to return. The rate includes the wait for a molecule, so it can't exceed the collisions, and methods that all reach that limit may still differ on the barrier. Tunnelling, other conformers and a weakly bound molecule's free gliding are left out, so the spread isn't the whole error. These are single steps on an ideal face, and not rates of growth.", "celsius": [150, 250, 350, 450], "gas_pressure_Pa": 10, "log10_collisions_with_a_site_per_second": [4.2, 4.2, 4.1, 4.1], "the_whole_molecule": {"vibrations": "calculated", "entropy_of_adsorption_J_per_mol_K_at_250_C_and_1_bar": -239, "desorption": {"log10_prefactor_per_second_at_250_C": 20.4, "arrhenius_activation_energy_eV_at_250_C": {"r²SCAN+rVV10": 6.45, "rev-vdW-DF2": 6.0, "optB88-vdW": 5.72}, "log10_rate_constant_per_second": {"r²SCAN+rVV10": [-56.4, -41.7, -31.8, -24.6], "rev-vdW-DF2": [-51.1, -37.4, -28.1, -21.5], "optB88-vdW": [-47.7, -34.7, -25.9, -19.5], "spread": [8.7, 7.0, 5.9, 5.1]}}, "log10_share_of_sites_taken_if_it_did_not_react": {"r²SCAN+rVV10": [0.0, 0.0, 0.0, 0.0], "rev-vdW-DF2": [0.0, 0.0, 0.0, 0.0], "optB88-vdW": [0.0, 0.0, 0.0, 0.0], "spread": [0.0, 0.0, 0.0, 0.0]}}, "reactions": [{"equation": "Ru(tmm)(CO)₃ → C₇H₅O₃Ru* + H*, by C–H scission", "vibrations": "calculated and estimated", "over_its_transition_state_from_the_bound_molecule": {"log10_prefactor_per_second_at_250_C": 13.7, "arrhenius_activation_energy_eV_at_250_C": {"r²SCAN+rVV10": 0.54, "rev-vdW-DF2": 0.48, "optB88-vdW": 0.51}, "log10_rate_constant_per_second": {"r²SCAN+rVV10": [7.3, 8.5, 9.3, 9.9], "rev-vdW-DF2": [8.0, 9.1, 9.8, 10.3], "optB88-vdW": [7.6, 8.7, 9.5, 10.1], "spread": [0.7, 0.6, 0.5, 0.4]}}, "log10_reverse_rate_constant_per_second": {"r²SCAN+rVV10": [0.1, 2.5, 4.2, 5.4], "rev-vdW-DF2": [1.5, 3.6, 5.1, 6.2], "optB88-vdW": [1.2, 3.5, 5.0, 6.1], "spread": [1.4, 1.1, 0.9, 0.8]}, "log10_chance_that_a_colliding_molecule_reacts_before_it_leaves": {"r²SCAN+rVV10": [0.0, 0.0, 0.0, 0.0], "rev-vdW-DF2": [0.0, 0.0, 0.0, 0.0], "optB88-vdW": [0.0, 0.0, 0.0, 0.0], "spread": [0.0, 0.0, 0.0, 0.0]}, "log10_rate_per_site_per_second_if_it_were_the_only_reaction": {"r²SCAN+rVV10": [4.2, 4.2, 4.1, 4.1], "rev-vdW-DF2": [4.2, 4.2, 4.1, 4.1], "optB88-vdW": [4.2, 4.2, 4.1, 4.1], "spread": [0.0, 0.0, 0.0, 0.0]}}, {"equation": "Ru(tmm)(CO)₃ → Ru(tmm)(CO)₂* + CO*", "note": "By r²SCAN+rVV10 at 150 °C its product mostly falls back, so its rate rests on the assumed further step, and would be higher if that is quicker, as when its parts move apart on the metal or one of them desorbs.", "vibrations": "calculated", "over_its_transition_state_from_the_bound_molecule": {"log10_prefactor_per_second_at_250_C": 13.3, "log10_rate_constant_per_second": {"r²SCAN+rVV10": [8.5, 9.4, 10.0, 10.5], "rev-vdW-DF2": [8.6, 9.5, 10.1, 10.5], "optB88-vdW": [9.0, 9.8, 10.4, 10.8], "spread": [0.5, 0.4, 0.4, 0.3]}}, "log10_rate_per_site_per_second_if_it_were_the_only_reaction": {"r²SCAN+rVV10": [-3.0, -2.3, -1.8, -1.4], "rev-vdW-DF2": [-2.9, -2.2, -1.7, -1.4], "optB88-vdW": [-2.4, -1.8, -1.4, -1.1], "spread": [0.6, 0.5, 0.4, 0.3]}}]}, "notes_on_the_results": {"doubts": ["The bound molecule has a bond far longer than in the gas (Ru–C, by 69%), so it's only loosely called whole. Its binding, and the barriers that count from it, are those of a molecule that has already opened or partly come apart."]}, "run_times": ["placing of the adsorbate's starts, by geometry alone: 4 s on 4 vCPUs (Intel Xeon).", "relaxations with a learned potential, and not DFT, 2 runs (101 atoms): 1 to 35 s each on one shared H100.", "anneals by molecular dynamics, and relaxations with a learned potential, and not DFT, 3 runs (101 atoms): 17 to 82 s each on one shared H100.", "search for poses with the learned potential PET-MAD-S 1.6.0 and D3 (101 atoms): 741 s on 16 vCPUs (Intel Xeon).", "r²SCAN+rVV10 relaxation, with the learned potential PET-MAD choosing the steps, 9 runs (84 to 101 atoms): 102 to 1,314 s each on 16 vCPUs (AMD EPYC, Intel Xeon).", "r²SCAN+rVV10 single point, with a search for lower electronic states, 9 runs (84 to 101 atoms): 626 to 2,600 s each on 16 vCPUs (AMD EPYC, Intel Xeon).", "r²SCAN+rVV10 relaxation of a molecule in the DFT code, with the learned potential PET-MAD choosing the steps (17 atoms): 42 s on 8 vCPUs (AMD EPYC).", "r²SCAN+rVV10 single point of a molecule in the DFT code, with a search for lower electronic states (17 atoms): 45 s on 8 vCPUs (AMD EPYC).", "search for the step's paths with the learned potential PET-MAD and D3(BJ), 3 runs (101 atoms): 1,746 to 8,348 s each on 16 vCPUs (AMD EPYC, Intel Xeon).", "r²SCAN+rVV10 search for saddles and their ends in the DFT code, with the learned potential PET-MAD choosing the steps, 2 runs (101 atoms): 4,468 to 8,430 s each on 32 vCPUs (AMD EPYC, Intel Xeon).", "rev-vdW-DF2 single point of a molecule in the DFT code, with a search for lower electronic states (17 atoms): 36 s on 8 vCPUs (AMD EPYC).", "optB88-vdW single point of a molecule in the DFT code, with a search for lower electronic states (17 atoms): 38 s on 8 vCPUs (AMD EPYC).", "RPBE single point of a molecule in the DFT code, with a search for lower electronic states (17 atoms): 17 s on 8 vCPUs (AMD EPYC).", "rev-vdW-DF2 single point, with a search for lower electronic states, 2 runs (84 to 101 atoms): 446 to 600 s each on 16 vCPUs (AMD EPYC, Intel Xeon).", "optB88-vdW single point, with a search for lower electronic states, 2 runs (84 to 101 atoms): 354 to 610 s each on 16 vCPUs (AMD EPYC, Intel Xeon).", "RPBE single point, with a search for lower electronic states, 2 runs (84 to 101 atoms): 274 to 875 s each on 16 vCPUs (AMD EPYC, Intel Xeon).", "rev-vdW-DF2 single points on 3 structures in the DFT code, with a search for lower electronic states, 2 runs (101 atoms): 1,819 to 2,528 s each on 16 vCPUs (Intel Xeon).", "optB88-vdW single points on 3 structures in the DFT code, with a search for lower electronic states, 2 runs (101 atoms): 1,025 to 1,726 s each on 16 vCPUs (AMD EPYC, Intel Xeon).", "RPBE single points on 3 structures in the DFT code, with a search for lower electronic states, 2 runs (101 atoms): 905 to 2,705 s each on 16 vCPUs (AMD EPYC, Intel Xeon).", "r²SCAN+rVV10 force constants by finite differences in the DFT code, 8 runs (101 atoms): 1,974 to 6,018 s each on 16 vCPUs (AMD EPYC, Intel Xeon).", "r²SCAN+rVV10 force constants by finite differences in the DFT code (17 atoms): 810 s on 8 vCPUs (AMD EPYC)."]}